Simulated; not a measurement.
{"formula": "Mg2Au5", "space_group": "C2/c", "property": "Bader charges", "method": {"name": "r²SCAN, with Bader's analysis of the density", "program": "our DFT code", "known_error": "In our tests on over 100 crystals, our DFT code's and VASP's mean charges of an element differed by 0.01 e in the median, and by about 0.3 e at most, in perchlorates, where our DFT code's match a calculation with all the electrons."}, "notes": ["Sites are numbered by element in the order of the structure's list, and are given only where an element's atoms differ by 0.05 e or more.", "A Bader charge is not an oxidation state: in a salt it's usually smaller, and in an alloy it also counts how the atoms share the space.", "Our own script averages the atoms' charges, and gives any maximum of the density on a bond between two like atoms of a non-metal or metalloid to those atoms.", "Electrons between the atoms, as in an electride, count as an atom's unless the density has a maximum there.", "The values leave out spin–orbit coupling."], "values": {"mean_charges_e": {"Mg": 1.64, "Au": -0.65}, "charges_of_unlike_sites_e": {"Au1": -0.87, "Au2": -0.76, "Au3": -0.44}, "mean_basin_volumes_Å3": {"Mg": 5.6, "Au": 22.2}}, "structure": {"cell": {"a": 13.149, "b": 4.953, "c": 7.508, "beta": 93.09}, "sites": [["Mg", "8f", 0.0803, 0.1897, 0.1016], ["Au", "4e", 0, 0.6889, 0.25], ["Au", "8f", 0.1323, 0.3082, 0.4572], ["Au", "8f", 0.2134, 0.1816, 0.8174]], "relaxed_in": "r²SCAN", "starting_structure": "a calculated one from the Alexandria database"}, "ground_state": {"method": "r²SCAN", "program": "our DFT code", "energy_above_hull_meV_per_atom": 34, "magnetic_order": "none"}, "run_times": {"this_property": ["Our DFT code, r²SCAN single point with Bader charges (14 atoms, 384 k-points): 14 s on 16 vCPUs (AMD EPYC)."]}}